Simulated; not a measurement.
{"series": "recombinative desorption, as the reaction changes (crystal: GaN; face: (0001); cover of the other sites: H; site: two neighbouring top atoms; a guest atom: with one Al atom in the nearest like top site that isn't bonded to the site)", "what_changes": "the reaction", "about": "These values are gathered from the members' own records, and the series may have further members that aren't given here. A pair of members is compared in the methods that have both. The methods disagree on it if two put it in opposite orders, each by more than any stated margin, and it's otherwise too close to tell if one is within that margin. Signs are counted likewise. A percentage is null where the mean size is within the margin. Agreement between methods doesn't show that they're right.", "quantities": [{"quantity": "the barrier from the lowest earlier minimum on the surface to the saddle, in eV", "methods_and_checks": ["Plane-wave PAW DFT on slabs in the DFT code, with no zero-point terms. A learned potential proposed the structures, r²SCAN+rVV10 converged them, and any other method is a single point on those. This sort of step missed our check against measurements. Against 6 measured barriers to the desorption of H₂ from Si, Ge and diamond, and of HCl and HBr from Ge, with zero-point terms added and the lowest of our mechanisms for each, r²SCAN+rVV10 was off by 0.33 eV on average (15% of their mean size), and too high in 4. On the same structures the error was 0.34 eV (15%) in HSE06-D3(BJ), 0.43 eV (19%) in rev-vdW-DF2, 0.49 eV (21%) in RPBE. Of 8 differences over 0.3 eV between those cases, r²SCAN+rVV10 had the right sign in 8, and was off by 0.63 eV (39%) on average. Most of the references rest on desorption peaks with an assumed prefactor, and are uncertain by about 15%. The largest misses, on diamond, are each for one mechanism. RPBE has no dispersion term, so can put a state that dispersion binds, as it does a large adsorbed molecule, far too high. The methods' agreement is therefore also counted without it."], "members": [{"member": "CH₃* + H* → CH₄(g), at two neighbouring top atoms (Ga–CH₃ and Ga–H), with one top atom in four uncovered", "r²SCAN+rVV10": 2.53, "HSE06-D3(BJ)": 2.62, "rev-vdW-DF2": 2.31, "RPBE": 2.35}, {"member": "H* + H* → H₂(g), at two neighbouring top atoms (Ga–H and Ga–H), with one top atom in four uncovered", "r²SCAN+rVV10": 2.54, "HSE06-D3(BJ)": 2.67, "rev-vdW-DF2": 2.39, "RPBE": 2.32}, {"member": "NH₂* + H* → NH₃(g), at two neighbouring top atoms (Ga–NH₂ and Ga–H), with one top atom in four uncovered", "note": "Its own record lists a doubt.", "r²SCAN+rVV10": 1.68, "HSE06-D3(BJ)": 1.76, "rev-vdW-DF2": 1.5, "RPBE": 1.46, "ωB97M-V": 1.95}], "agreement": {"margin": 0.03, "all methods but RPBE": {"on_each_member's_sign": {"agree": 3, "disagree": 0}, "on_each_pair's_order": {"agree": 2, "disagree": 0, "too_close_to_tell": 1}}, "all methods": {"on_each_member's_sign": {"agree": 3, "disagree": 0}, "on_each_pair's_order": {"agree": 2, "disagree": 0, "too_close_to_tell": 1}}, "HSE06-D3(BJ) against r²SCAN+rVV10": {"on_each_member's_sign": {"agree": 3, "disagree": 0}, "on_each_pair's_order": {"agree": 2, "disagree": 0, "too_close_to_tell": 1}, "mean_difference": 0.1, "mean_absolute_difference_as_percent_of_the_mean_size": 4.4, "mean_absolute_difference_in_changes_between_members_as_percent_of_their_mean_size": 5.8}, "rev-vdW-DF2 against r²SCAN+rVV10": {"on_each_member's_sign": {"agree": 3, "disagree": 0}, "on_each_pair's_order": {"agree": 2, "disagree": 0, "too_close_to_tell": 1}, "mean_difference": -0.183, "mean_absolute_difference_as_percent_of_the_mean_size": 8.1, "mean_absolute_difference_in_changes_between_members_as_percent_of_their_mean_size": 8.1}, "RPBE against r²SCAN+rVV10": {"on_each_member's_sign": {"agree": 3, "disagree": 0}, "on_each_pair's_order": {"agree": 2, "disagree": 0, "too_close_to_tell": 1}, "mean_difference": -0.207, "mean_absolute_difference_as_percent_of_the_mean_size": 9.2, "mean_absolute_difference_in_changes_between_members_as_percent_of_their_mean_size": 4.7}}}, {"quantity": "the largest rise on the whole way from the reactants to the products, any desorption included, in eV", "methods_and_checks": ["Plane-wave PAW DFT on slabs in the DFT code, with no zero-point terms. A learned potential proposed the structures, r²SCAN+rVV10 converged them, and any other method is a single point on those. This sort of step missed our check against measurements. Against 6 measured barriers to the desorption of H₂ from Si, Ge and diamond, and of HCl and HBr from Ge, with zero-point terms added and the lowest of our mechanisms for each, r²SCAN+rVV10 was off by 0.33 eV on average (15% of their mean size), and too high in 4. On the same structures the error was 0.34 eV (15%) in HSE06-D3(BJ), 0.43 eV (19%) in rev-vdW-DF2, 0.49 eV (21%) in RPBE. Of 8 differences over 0.3 eV between those cases, r²SCAN+rVV10 had the right sign in 8, and was off by 0.63 eV (39%) on average. Most of the references rest on desorption peaks with an assumed prefactor, and are uncertain by about 15%. The largest misses, on diamond, are each for one mechanism. RPBE has no dispersion term, so can put a state that dispersion binds, as it does a large adsorbed molecule, far too high. The methods' agreement is therefore also counted without it."], "members": [{"member": "CH₃* + H* → CH₄(g), at two neighbouring top atoms (Ga–CH₃ and Ga–H), with one top atom in four uncovered", "r²SCAN+rVV10": 2.53, "HSE06-D3(BJ)": 2.62, "rev-vdW-DF2": 2.31, "RPBE": 2.35}, {"member": "H* + H* → H₂(g), at two neighbouring top atoms (Ga–H and Ga–H), with one top atom in four uncovered", "r²SCAN+rVV10": 2.54, "HSE06-D3(BJ)": 2.67, "rev-vdW-DF2": 2.39, "RPBE": 2.32}, {"member": "NH₂* + H* → NH₃(g), at two neighbouring top atoms (Ga–NH₂ and Ga–H), with one top atom in four uncovered", "note": "Its own record lists a doubt.", "r²SCAN+rVV10": 2.95, "HSE06-D3(BJ)": 3.05, "rev-vdW-DF2": 2.72, "RPBE": 2.13, "ωB97M-V": 3.2}], "agreement": {"margin": 0.03, "all methods but RPBE": {"on_each_member's_sign": {"agree": 3, "disagree": 0}, "on_each_pair's_order": {"agree": 2, "disagree": 0, "too_close_to_tell": 1}}, "all methods": {"on_each_member's_sign": {"agree": 3, "disagree": 0}, "on_each_pair's_order": {"agree": 0, "disagree": 2, "too_close_to_tell": 1}}, "HSE06-D3(BJ) against r²SCAN+rVV10": {"on_each_member's_sign": {"agree": 3, "disagree": 0}, "on_each_pair's_order": {"agree": 2, "disagree": 0, "too_close_to_tell": 1}, "mean_difference": 0.107, "mean_absolute_difference_as_percent_of_the_mean_size": 4.0, "mean_absolute_difference_in_changes_between_members_as_percent_of_their_mean_size": 9.5}, "rev-vdW-DF2 against r²SCAN+rVV10": {"on_each_member's_sign": {"agree": 3, "disagree": 0}, "on_each_pair's_order": {"agree": 2, "disagree": 0, "too_close_to_tell": 1}, "mean_difference": -0.2, "mean_absolute_difference_as_percent_of_the_mean_size": 7.5, "mean_absolute_difference_in_changes_between_members_as_percent_of_their_mean_size": 19.0}, "RPBE against r²SCAN+rVV10": {"on_each_member's_sign": {"agree": 3, "disagree": 0}, "on_each_pair's_order": {"agree": 0, "disagree": 2, "too_close_to_tell": 1}, "mean_difference": -0.407, "mean_absolute_difference_as_percent_of_the_mean_size": 15.2, "mean_absolute_difference_in_changes_between_members_as_percent_of_their_mean_size": 152.4}}}, {"quantity": "the reaction energy, in eV", "methods_and_checks": ["Plane-wave PAW DFT on slabs in the DFT code, with no zero-point terms. A learned potential proposed the structures, r²SCAN+rVV10 converged them, and any other method is a single point on those. This sort of step missed our check against measurements. Against 6 measured barriers to the desorption of H₂ from Si, Ge and diamond, and of HCl and HBr from Ge, with zero-point terms added and the lowest of our mechanisms for each, r²SCAN+rVV10 was off by 0.33 eV on average (15% of their mean size), and too high in 4. On the same structures the error was 0.34 eV (15%) in HSE06-D3(BJ), 0.43 eV (19%) in rev-vdW-DF2, 0.49 eV (21%) in RPBE. Of 8 differences over 0.3 eV between those cases, r²SCAN+rVV10 had the right sign in 8, and was off by 0.63 eV (39%) on average. Most of the references rest on desorption peaks with an assumed prefactor, and are uncertain by about 15%. The largest misses, on diamond, are each for one mechanism. RPBE has no dispersion term, so can put a state that dispersion binds, as it does a large adsorbed molecule, far too high. The methods' agreement is therefore also counted without it."], "members": [{"member": "CH₃* + H* → CH₄(g), at two neighbouring top atoms (Ga–CH₃ and Ga–H), with one top atom in four uncovered", "r²SCAN+rVV10": 2.11, "HSE06-D3(BJ)": 2.28, "rev-vdW-DF2": 1.94, "RPBE": 1.44}, {"member": "H* + H* → H₂(g), at two neighbouring top atoms (Ga–H and Ga–H), with one top atom in four uncovered", "r²SCAN+rVV10": 2.4, "HSE06-D3(BJ)": 2.55, "rev-vdW-DF2": 2.21, "RPBE": 1.97}, {"member": "NH₂* + H* → NH₃(g), at two neighbouring top atoms (Ga–NH₂ and Ga–H), with one top atom in four uncovered", "note": "Its own record lists a doubt.", "r²SCAN+rVV10": 2.87, "HSE06-D3(BJ)": 2.95, "rev-vdW-DF2": 2.64, "RPBE": 2.04, "ωB97M-V": 3.12}], "agreement": {"margin": 0.03, "all methods but RPBE": {"on_each_member's_sign": {"agree": 3, "disagree": 0}, "on_each_pair's_order": {"agree": 3, "disagree": 0}}, "all methods": {"on_each_member's_sign": {"agree": 3, "disagree": 0}, "on_each_pair's_order": {"agree": 3, "disagree": 0}}, "HSE06-D3(BJ) against r²SCAN+rVV10": {"on_each_member's_sign": {"agree": 3, "disagree": 0}, "on_each_pair's_order": {"agree": 3, "disagree": 0}, "mean_difference": 0.133, "mean_absolute_difference_as_percent_of_the_mean_size": 5.4, "mean_absolute_difference_in_changes_between_members_as_percent_of_their_mean_size": 11.8}, "rev-vdW-DF2 against r²SCAN+rVV10": {"on_each_member's_sign": {"agree": 3, "disagree": 0}, "on_each_pair's_order": {"agree": 3, "disagree": 0}, "mean_difference": -0.197, "mean_absolute_difference_as_percent_of_the_mean_size": 8.0, "mean_absolute_difference_in_changes_between_members_as_percent_of_their_mean_size": 7.9}, "RPBE against r²SCAN+rVV10": {"on_each_member's_sign": {"agree": 3, "disagree": 0}, "on_each_pair's_order": {"agree": 3, "disagree": 0}, "mean_difference": -0.643, "mean_absolute_difference_as_percent_of_the_mean_size": 26.2, "mean_absolute_difference_in_changes_between_members_as_percent_of_their_mean_size": 52.6}}}]}